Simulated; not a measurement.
{"formula": "K2Ga2Sb2O7", "space_group": "P-3m1", "property": "orbital make-up of the electronic states", "method": {"name": "r²SCAN, with Löwdin's projections of the states", "program": "our DFT code", "known_error": "In our tests on 61 crystals, our DFT code and VASP agreed within 0.05 eV on a centre and 1 point on a share nine times in ten, but another choice of orbitals often changes a share by 10 to 60% of itself, and typically moves a centre by 0.1 eV, or by 0.3 for an early metal's d and 0.7 for a metal's p."}, "notes": ["Our DFT code projects the states on free atoms' orbitals, made orthogonal by Löwdin's method, and our own script averages over energy, so counts and shares are approximate.", "A shell's centre is the mean energy of the middle 80% of its filled states, over all its element's atoms, and its marks are the means around their 10% and 90% points. Its count includes its share of the bonds, so a formally empty shell has one too.", "What a shell has below the lowest energy that is counted, as in the 2s bands of N, O and F, is left out, so its count can be short.", "Energies are from the valence-band top, and states are counted down to −12 eV, or −17 for K 3p, Ga 4s and Sb 5s. A shell may have gaps between its marks, so its centre is a mean and needn't be a level. Weight in a distant band can pull a mark far out, and the centre too.", "The shares of the highest filled and the lowest empty state are means over any states that are degenerate with them. Those within 0.3 eV can differ, since a flatter band nearby can outweigh that state.", "The rest of the states lies in shells that aren't named, such as most elements' outer s, or in no orbital, as between the atoms. Most metals' empty p shells aren't projected on, so their neighbours' counts and shares take in part of that weight.", "These states are calculated without spin–orbit coupling, which would split Sb 5p.", "The remaining notes are on the crystal's structure and ground state.", "The gap in r²SCAN is typically 20 to 30% too narrow, by our tests."], "values": {"filled_shells": {"K 3p": {"electrons_per_atom": 6.0, "centre_eV": -11.75, "lower_mark_eV": -11.9, "upper_mark_eV": -11.6}, "Ga 4s": {"electrons_per_atom": 0.5, "centre_eV": -5.53, "lower_mark_eV": -7.8, "upper_mark_eV": -4.0}, "Ga 4p": {"electrons_per_atom": 0.8, "centre_eV": -3.15, "lower_mark_eV": -5.1, "upper_mark_eV": -1.7}, "Sb 5s": {"electrons_per_atom": 1.4, "centre_eV": -5.77, "lower_mark_eV": -8.0, "upper_mark_eV": -0.3}, "Sb 5p": {"electrons_per_atom": 1.6, "centre_eV": -2.73, "lower_mark_eV": -4.5, "upper_mark_eV": -0.3}, "O 2p": {"electrons_per_atom": 5.0, "centre_eV": -2.05, "lower_mark_eV": -5.0, "upper_mark_eV": -0.4}}, "shares_within_0.3_eV_of_the_valence_band_top_percent": {"O 2p": 68, "Sb 5p": 15, "Sb 5s": 13, "the rest": 4}, "shares_within_0.3_eV_of_the_conduction_band_bottom_percent": {"Sb 5p": 58, "O 2p": 21, "Ga 4s": 4, "Ga 4p": 1, "the rest": 16}, "shares_of_the_highest_filled_state_percent": {"O 2p": 60, "Sb 5s": 21, "Sb 5p": 14, "Ga 4p": 1, "the rest": 3}, "shares_of_the_lowest_empty_state_percent": {"Sb 5p": 60, "O 2p": 20, "Ga 4s": 4, "the rest": 16}}, "structure": {"cell": {"a": 5.744, "c": 8.241}, "sites": [["K", "2d", "1/3", "2/3", 0.4097], ["Ga", "2c", 0, 0, 0.2169], ["Sb", "2d", "1/3", "2/3", 0.8365], ["O", "1a", 0, 0, 0], ["O", "6i", 0.1725, 0.8275, 0.7011]], "relaxed_in": "r²SCAN", "starting_structure": "a calculated one, made by putting other elements into a structure from the Materials Project or the Crystallography Open Database and relaxing it with the learned potential PET-OMat"}, "ground_state": {"method": "r²SCAN", "program": "our DFT code", "energy_above_hull_meV_per_atom": 0, "magnetic_order": "none"}, "notes_on_the_results": {"notes": ["The highest energy at which K 3p holds most of the states is −11.61 eV, and the next band begins 3.30 eV above that."]}, "run_times": {"this_property": ["Our DFT code, r²SCAN single point with density of states (13 atoms, 75 k-points, 847-point k-mesh for the density of states): 13 s on 16 vCPUs (Intel Xeon)."]}}